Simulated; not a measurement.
{"formula": "Ta4CN", "space_group": "C2/m", "property": "Raman spectrum", "method": {"name": "harmonic modes at Γ, from force constants by perturbation theory in r²SCAN", "program": "The DFT code, with our own scripts for the modes and their symmetries", "known_error": "In our tests on 8 metals, half of 23 measured Raman lines were met within 2.1%, but three were 13 to 15% off."}, "notes": ["The lines' areas aren't calculated.", "The k-points can move a metal's low modes far: in our tests a denser mesh raised one by half in one metal, and made a large imaginary one real in another.", "The values leave out spin–orbit coupling."], "caution": "Some of these results are doubtful; see the notes after them.", "structure": {"cell": {"a": 11.169, "b": 3.1, "c": 5.368, "beta": 118.79}, "sites": [["Ta", "4i", 0.1279, 0, 0.797], ["Ta", "4i", 0.3736, 0, 0.706], ["C", "2a", 0, 0, 0], ["N", "2d", 0, 0.5, 0.5]], "relaxed_in": "r²SCAN", "starting_structure": "a calculated one from the Alexandria database"}, "values": {"lines_allowed_by_symmetry": 6, "strongest_line_cm-1": null, "strongest_line_percent_of_area": null, "strongest_line_efficiency_1e-9_per_cm_per_sr": null, "total_efficiency_1e-9_per_cm_per_sr": null, "lines": [{"frequency_cm-1": 99, "symmetry": "Ag", "kinetic_energy_and_motion": "Ta 100%"}, {"frequency_cm-1": 109, "symmetry": "Bg", "kinetic_energy_and_motion": "Ta 100%"}, {"frequency_cm-1": 132, "symmetry": "Bg", "kinetic_energy_and_motion": "Ta 100%"}, {"frequency_cm-1": 145, "symmetry": "Ag", "kinetic_energy_and_motion": "Ta 100%"}, {"frequency_cm-1": 207, "symmetry": "Ag", "kinetic_energy_and_motion": "Ta 100%"}, {"frequency_cm-1": 213, "symmetry": "Ag", "kinetic_energy_and_motion": "Ta 100%"}], "optical_modes_by_where_symmetry_allows_them": {"Raman": "4Ag + 2Bg", "infrared": "3Au + 6Bu"}}, "ground_state": {"method": "r²SCAN", "program": "dft", "energy_above_hull_meV_per_atom": 47, "magnetic_order": "none"}, "notes_on_the_results": {"notes": ["In r²SCAN the crystal has no gap, so any laser would be in resonance.", "A separate calculation of its harmonic spectrum, by frozen waves, found no imaginary mode at its own wavevectors."]}, "run_times": {"this_property": ["r²SCAN DFPT Γ-point phonons with their ground state (6 atoms, 1,080 k-points): 13 min on 16 vCPUs (Intel Xeon)."]}}